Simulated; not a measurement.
{"material": "amorphous Zr₇₅Ti₁₈Si₇", "family": "amorphous metals", "design": {"base": "Zr", "second": "Ti", "second_percent": 18, "third": "Si", "third_percent": 7, "fourth": null, "fourth_percent": 0}, "nominal_atomic_percent": {"Si": 7.0, "Ti": 18.0, "Zr": 75.0}, "method": "One cell of this glass, which learned potentials quenched from the melt and DFT then relaxed. One cell's values scatter about the glass's. So fast a quench leaves more disorder than a real glass has, and the composition may really crystallise or unmix. VASP then calculated the cells in r²SCAN at one k-point, without spin. A cell counts as relaxed if no force is over 0.15 eV/Å. For the moduli, our DFT code relaxed the atoms of this cell further, to a tolerance of 0.01 eV/Å, in r²SCAN at one k-point, at VASP's volume and with spin treated as in VASP. Atoms moved by up to 0.22 Å, so the moduli are of a slightly different structure from the other values'. Our DFT code then relaxed the atoms again under each of six strains, at ±1%. A cell gives no moduli if an atom then moves by over 0.15 Å. One k-point is coarse for a metal, so a finer mesh could move the moduli either way. The moduli are Voigt's averages, an upper bound. Neighbours are counted within the mean of their solid-angle shells, and their means are over the atoms. The mean bond length averages each kind of bond's median. The formation energy is from the elements' crystals and molecules, whose runs had their own cutoff and k-meshes, with no correction.", "check_against_measurements": {"summary": "Against measurements on amorphous metals, this method's mean error, and its root-mean-square error in a change, were: density 3% high and 9% (31 cases); Young's modulus 9% low and 17% (58 cases, and 2 with no value). Over amorphous materials of all sorts, they were 1% high and 2% for 50 bond lengths, and 1% high and 13% for 53 coordination numbers. No formation energy or thermal conductivity was compared. Magnetisations were compared almost only for alloys rich in Fe, Co and Ni. The spins start parallel, so a dilute alloy can keep a moment here and really be no ferromagnet, as Co₄₅Y₅₅ did, with 0.12 T. Moduli for which DFT relaxed the atoms under strain, as here, weren't compared with measurements. In those that were, a learned potential proposed how the atoms shift, which relaxes them less fully, and so gives stiffer values. So this record's method is probably further below measured moduli, on average, than that comparison shows.", "properties": {"density": {"bar": "missed, with an error in a change of 9%, against a bar of 5.5% and 80% for predicting no change", "least_change_taken_as_resolved": "10%"}, "Young's modulus": {"bar": "unchecked", "least_change_taken_as_resolved": "22%"}}}, "atoms_in_the_cell": {"Si": 7, "Ti": 18, "Zr": 75}, "density_g_per_cm3": 6.089, "youngs_modulus_gpa": 54.56, "mean_coordination": 12.06, "mean_bond_length_angstrom": 3.127, "formation_energy_ev_per_atom": -0.02, "bulk_modulus_gpa": 96.163, "shear_modulus_gpa": 19.41, "failures": [], "structure_from_the_learned_potential": {"cubic_cell_side_angstrom": 12.904, "positions_angstrom": {"Si": [[3.559, 0.503, 5.365], [1.672, 12.551, 10.579], [11.487, 1.416, 0.167], [0.483, 10.734, 4.021], [4.301, 2.064, 9.146], [4.029, 5.328, 6.459], [9.963, 5.017, 12.479]], "Ti": [[2.654, 1.581, 3.239], [11.835, 9.476, 5.628], [8.325, 1.093, 8.188], [6.637, 0.582, 12.772], [0.217, 2.559, 7.259], [4.454, 11.028, 5.88], [0.319, 12.588, 8.236], [6.941, 8.589, 6.218], [0.29, 4.946, 8.99], [1.567, 6.754, 1.327], [8.739, 7.255, 12.06], [1.386, 9.559, 1.853], [5.538, 6.953, 7.865], [1.573, 10.472, 6.63], [3.727, 3.129, 11.688], [3.461, 0.384, 1.235], [2.427, 11.353, 12.87], [2.667, 8.614, 12.478]], "Zr": [[5.22, 2.686, 1.328], [3.943, 7.616, 10.152], [6.449, 2.646, 10.853], [5.473, 0.421, 3.413], [8.108, 12.581, 2.083], [10.009, 6.979, 5.176], [7.375, 11.231, 7.132], [6.986, 7.787, 3.185], [3.95, 8.337, 2.214], [8.829, 9.357, 1.452], [9.032, 2.646, 0.583], [1.481, 8.287, 4.543], [6.419, 10.579, 3.98], [3.143, 12.652, 8.077], [0.837, 0.186, 5.324], [12.01, 12.571, 10.996], [1.313, 1.654, 12.658], [0.893, 5.256, 6.208], [6.815, 5.661, 5.287], [10.616, 11.836, 6.832], [8.294, 3.236, 6.261], [2.44, 3.907, 1.514], [11.787, 7.021, 0.114], [4.076, 5.808, 12.67], [5.318, 5.503, 2.533], [10.95, 1.559, 8.763], [6.184, 7.96, 0.043], [3.334, 4.836, 9.192], [1.59, 2.191, 9.752], [7.657, 3.169, 3.178], [7.133, 4.863, 0.172], [6.454, 5.843, 10.461], [9.096, 9.734, 4.603], [0.419, 12.626, 1.98], [0.772, 7.458, 10.433], [10.934, 1.693, 5.807], [11.578, 9.053, 2.583], [11.646, 3.301, 11.085], [10.857, 4.52, 7.453], [9.394, 11.497, 9.492], [2.709, 5.463, 3.987], [4.471, 7.929, 5.184], [8.233, 0.371, 4.942], [4.93, 3.209, 4.606], [2.467, 7.609, 7.569], [4.9, 10.25, 11.199], [7.751, 10.761, 12.1], [2.901, 2.751, 6.765], [1.329, 4.835, 11.789], [6.334, 12.65, 9.644], [10.469, 11.809, 0.545], [5.354, 10.983, 1.147], [12.479, 6.21, 3.404], [3.072, 11.326, 3.459], [8.32, 6.19, 7.997], [12.293, 7.333, 7.458], [10.861, 11.797, 3.743], [5.77, 1.05, 6.845], [6.007, 3.945, 7.937], [10.346, 9.339, 11.348], [8.909, 3.904, 10.055], [2.09, 10.061, 9.771], [9.18, 0.94, 11.205], [10.713, 6.47, 10.06], [12.073, 3.954, 1.272], [10.7, 1.493, 2.791], [4.73, 9.832, 8.17], [0.066, 9.932, 12.37], [10.474, 4.19, 4.224], [4.093, 0.323, 11.347], [0.437, 3.078, 4.187], [12.174, 9.967, 8.867], [9.413, 6.142, 2.055], [9.7, 8.862, 7.665], [7.348, 8.835, 9.647]]}}, "structure_relaxed_by_dft": {"cubic_cell_side_angstrom": 12.916, "positions_angstrom": {"Si": [[3.477, 0.556, 5.354], [1.698, 12.564, 10.686], [11.536, 1.415, 0.198], [0.415, 10.718, 4.025], [4.276, 2.153, 9.087], [4.133, 5.36, 6.457], [9.977, 5.028, 12.534]], "Ti": [[2.58, 1.569, 3.186], [11.742, 9.483, 5.643], [8.359, 1.149, 8.144], [6.649, 0.482, 12.625], [0.243, 2.433, 7.304], [4.496, 11.106, 5.89], [0.322, 12.541, 8.325], [6.945, 8.636, 6.295], [0.34, 4.928, 8.984], [1.611, 6.781, 1.336], [8.737, 7.294, 12.059], [1.302, 9.509, 1.9], [5.577, 6.99, 7.849], [1.572, 10.453, 6.685], [3.788, 3.16, 11.648], [3.565, 0.362, 1.192], [2.417, 11.317, 0.05], [2.688, 8.594, 12.467]], "Zr": [[5.258, 2.638, 1.245], [4.138, 7.796, 10.062], [6.505, 2.636, 10.787], [5.449, 0.423, 3.441], [8.073, 12.672, 2.047], [10.109, 6.864, 5.269], [7.44, 11.293, 7.092], [6.86, 7.762, 3.128], [3.907, 8.278, 2.19], [8.754, 9.387, 1.463], [9.041, 2.642, 0.568], [1.381, 8.262, 4.653], [6.467, 10.566, 3.989], [3.077, 12.733, 8.059], [0.751, 0.117, 5.364], [12.052, 12.55, 11.086], [1.397, 1.684, 12.732], [0.724, 5.185, 6.215], [6.905, 5.692, 5.272], [10.65, 11.865, 6.849], [8.304, 3.251, 6.185], [2.478, 4.005, 1.609], [11.812, 7.007, 0.14], [4.086, 5.846, 12.6], [5.232, 5.415, 2.476], [10.974, 1.522, 8.85], [6.185, 7.965, 12.865], [3.351, 4.929, 9.23], [1.577, 2.18, 9.791], [7.658, 3.228, 3.125], [7.148, 4.88, 0.148], [6.43, 5.775, 10.425], [9.059, 9.486, 4.617], [0.392, 12.609, 1.977], [0.893, 7.365, 10.41], [10.909, 1.716, 5.879], [11.476, 8.977, 2.552], [11.688, 3.343, 11.139], [10.846, 4.518, 7.555], [9.359, 11.578, 9.553], [2.672, 5.598, 4.101], [4.458, 8.022, 5.212], [8.257, 0.397, 4.868], [4.872, 3.265, 4.534], [2.479, 7.507, 7.554], [4.917, 10.355, 11.25], [7.752, 10.76, 12.148], [2.896, 2.853, 6.742], [1.371, 4.759, 11.856], [6.385, 12.647, 9.569], [10.48, 11.808, 0.576], [5.378, 10.97, 1.191], [12.521, 6.199, 3.355], [2.984, 11.358, 3.469], [8.34, 6.266, 8.002], [12.359, 7.365, 7.451], [10.759, 11.678, 3.731], [5.783, 1.095, 6.779], [6.064, 3.982, 7.902], [10.312, 9.35, 11.387], [8.916, 3.925, 10.086], [2.048, 10.071, 9.829], [9.275, 0.997, 11.225], [10.772, 6.469, 10.098], [12.087, 3.927, 1.303], [10.715, 1.404, 2.845], [4.772, 9.937, 8.121], [0.061, 9.887, 12.335], [10.548, 4.135, 4.248], [4.133, 0.384, 11.235], [0.481, 3.053, 4.215], [12.15, 10.027, 8.882], [9.391, 6.187, 2.098], [9.768, 8.912, 7.796], [7.329, 8.888, 9.614]]}}, "run_times": ["tight r²SCAN relaxation in our DFT code, 6 runs (100 atoms): 36 to 184 s each on 16 vCPUs (AMD EPYC).", "r²SCAN relaxations in our DFT code at a strain of each sign, 22 runs (100 atoms): 70 to 232 s each on 16 vCPUs (AMD EPYC, Intel Xeon)."]}